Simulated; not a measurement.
{"formula": "LiAg3Mn2O6", "space_group": "C2/m", "property": "relaxed structure and formation energy", "method": {"name": "r²SCAN+U (U = 1.7 eV on Mn)", "program": "dft", "known_error": "On oxides and halides with a U in our tests, it missed measured formation enthalpies by 0.03 eV per atom and volumes by 1% on average. Its competing phases and elements may have used any of our builds. Put on one zero, their energies agreed within 0.13 meV per atom in nine of ten, but about one magnetic run in fifty ended in another state."}, "notes": ["A learned potential took the relaxation's first steps, and DFT finished it. No distortion of lower symmetry was looked for, except any that an order of spins or orbitals brings, so the crystal may be unstable against one.", "The hull is built from a list of measured and predicted phases of these elements, in the same method. Most of those were relaxed by a learned potential and then loosely by DFT, which in a few left the potential's cell as it was.", "The energies of the metals with a U, and of O₂, F₂ and Cl₂, each have a shift that is fitted to measured formation enthalpies.", "A label such as Ag1 counts that element's sites, in the structure's order.", "The formation energy is relative to bcc Li, fcc Ag, Mn's fitted energy and O₂'s fitted energy.", "Our list of phases has no other structure of this formula, so none was compared.", "Its gap is called direct or indirect in the zone of the magnetic cell, which is twice as large as the crystal's primitive cell and folds its bands.", "In our tests on oxides, the gap in r²SCAN with a U missed measured ones by 0.5 eV on average, and was about as often too wide as too narrow.", "r²SCAN+U can choose the wrong magnetic order, or give one to a crystal that really has none."], "values": {"formation_energy_eV_per_atom": -1.402, "energy_above_hull_meV_per_atom": 0, "band_gap_eV": 1.16, "gap_is_direct": false, "least_direct_gap_eV": 1.51, "density_g_per_cm3": 6.53, "volume_Å3_per_atom": 11.38, "magnetic_order": "antiferromagnetic", "kind_of_order_is_decided_in_this_method": true, "net_moment_μB_per_formula_unit": 0.0, "dimensions_of_bonding": 3, "is_polar": false, "nearest_neighbours_Å": {"Mn–O": 1.91, "Li–O": 2.06, "Ag–O": 2.08}, "neighbours": {"Li": "6 O (4 at 2.06 and 2 at 2.07 Å) [LiO₆ octahedron, angles 81 to 99°]", "Ag1": "2 O at 2.08 Å (180° apart) and 6 Ag (2 at 2.90 and 4 at 2.93 Å)", "Ag2": "2 O at 2.08 Å (175° apart) and 6 Ag (3 at 2.90, 2 at 2.93 and 1 at 2.96 Å)", "Mn": "6 O at 1.91 Å [MnO₆ octahedron, angles 80 to 95°]", "O1": "2 Mn at 1.91 Å, 1 Li at 2.07 Å and 1 Ag at 2.08 Å", "O2": "2 Mn at 1.91 Å, 1 Li at 2.06 Å and 1 Ag at 2.08 Å"}, "shortest_distances_of_other_pairs_Å": {"Li–Mn": 2.92, "Mn–Mn": 2.92, "Ag–Mn": 3.5, "Li–Ag": 3.51}, "lowest_mixture_of_other_formulas": [{"formula": "Li4Mn5O12", "space_group": "C2/c", "share_of_atoms": 0.438, "formation_energy_eV_per_atom": -2.07, "structure_is_from": "the Materials Project"}, {"formula": "Ag4Mn3O8", "space_group": "R32", "share_of_atoms": 0.312, "formation_energy_eV_per_atom": -1.216, "structure_is_from": "the Materials Project"}, {"formula": "Ag2O", "space_group": "Pn-3m", "share_of_atoms": 0.25, "formation_energy_eV_per_atom": -0.197, "structure_is_from": "the Materials Project"}], "energy_above_that_mixture_meV_per_atom": -68}, "structure": {"cell": {"a": 5.062, "b": 8.758, "c": 6.388, "beta": 105.38}, "sites": [["Li", "2a", 0, 0, 0], ["Ag", "2d", 0, 0.5, 0.5], ["Ag", "4h", 0, 0.1688, 0.5], ["Mn", "4g", 0, 0.3333, 0], ["O", "4i", 0.4132, 0, 0.1627], ["O", "8j", 0.1248, 0.1784, 0.838]], "relaxed_in": "r²SCAN+U (U = 1.7 eV on Mn)", "before_relaxation": {"source": "a calculated one, made by putting other elements into a structure from the Materials Project or the Crystallography Open Database and relaxing it with the learned potential PET-OMat", "space_group": "C2/m", "cell": {"a": 5.171, "b": 8.944, "c": 6.429, "beta": 105.76}, "sites": [["Li", "2a", 0, 0, 0], ["Ag", "2d", 0, 0.5, 0.5], ["Ag", "4h", 0, 0.1698, 0.5], ["Mn", "4g", 0, 0.3333, 0], ["O", "4i", 0.4119, 0, 0.1623], ["O", "8j", 0.1239, 0.1776, 0.8385]]}}, "notes_on_the_results": {"notes": ["Through its 6 O, Li shares edges with 6 Mn. Through its 6 O, Mn shares edges with 3 Li and 3 Mn. That count leaves out Ag.", "The relaxed crystal is itself among the listed phases, one from our own calculations.", "Occupations of the d shells' natural orbitals, out of 1 for each spin, with U = 1.7 eV on Mn: Mn, majority 0.99 × 3, 0.51 × 2 and minority 0.32 × 2, 0.12 × 2, 0.10."]}, "run_times": {"relaxation_and_ground_state": ["r²SCAN+U single point, 13 runs (spin-polarised): from 6 s (12 atoms, 63 k-points) to 17 s (24 atoms, 144 k-points) on 16 vCPUs, summing to 2.5 min.", "r²SCAN+U single point, 7 runs (12 atoms, light settings): from 8 s (63 k-points, spin-polarised) to 18 s (84 k-points, spin-polarised) on 4 vCPUs (Intel Xeon), summing to 89 s.", "r²SCAN+U relaxation (12 atoms, 63 k-points, spin-polarised, 6 steps): 16 s on 4 vCPUs (Intel Xeon 6975P-C).", "r²SCAN+U single point with band energies, 2 runs (24 atoms, 144 k-points, spin-polarised): 4 s (bands at 39 k-points) and 4 s (bands at 79 k-points) on one H100 GPU.", "r²SCAN+U single point with band energies (24 atoms, 144 k-points, bands at 17 k-points, spin-polarised): 82 s on 4 vCPUs (Intel Xeon 6975P-C).", "Together these used 52 vCPU-minutes and 7 s of an H100."]}}